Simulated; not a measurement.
{"formula": "Ba2NiRhO6", "space_group": "Fm-3m", "property": "altermagnetism and spin splitting", "method": {"name": "r²SCAN+U (U = 2.4 eV on Ni)", "program": "dft", "known_error": "Its classing of a given order agreed with a second analysis for all 137 antiferromagnets in our tests, so it is as sure as the calculated order and structure."}, "notes": ["These values belong to the calculated collinear order, which may well not be the real one, and another order would have others.", "The remaining notes are on the crystal's structure and ground state.", "r²SCAN+U can choose the wrong magnetic order, or give one to a crystal that really has none."], "caution": "The crystal's structure or ground state is in some doubt; see the notes after the results.", "values": {"is_altermagnet": false, "largest_spin_moment_within_a_sphere_μB": 1.71}, "structure": {"cell": {"a": 8.026}, "sites": [["Ba", "8c", 0.25, 0.25, 0.25], ["Ni", "4a", 0, 0, 0], ["Rh", "4b", 0.5, 0.5, 0.5], ["O", "24e", 0.2581, 0, 0]], "relaxed_in": "r²SCAN+U (U = 2.4 eV on Ni)", "starting_structure": "a calculated one from the Alexandria database"}, "ground_state": {"method": "r²SCAN+U", "program": "dft", "energy_above_hull_meV_per_atom": 19, "magnetic_order": "antiferromagnetic"}, "notes_on_the_results": {"notes": ["In the calculated order, spins are opposed in 1/6 of the Ni–Rh pairs at 4.01 Å and in 1/3 of the Ni–Ni pairs at 5.68 Å. The real crystal's pattern can be another.", "It isn't an altermagnet, since a translation takes one spin's atoms to the other's, which makes the two spins' bands the same at every k-point. None of the orders that were searched is one.", "The remaining notes are on the crystal's structure and ground state.", "In its magnetic order, a distortion shifts atoms by up to 0.01 Å, which is averaged out in the structure that is given.", "The crystal has moments on Rh, which has no U, and in our tests on such compounds the gap in r²SCAN+U was typically a third of HSE06's.", "The ground state leaves out spin–orbit coupling, which is strong on Rh, and can change or remove the moments, and with them the order and any gap."]}}